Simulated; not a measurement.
{"material": "amorphous SiO₂/largely crystalline HfO₂ with an oxide layer of 50% Ca and 50% Zr", "family": "dipole layers between amorphous silica and largely crystalline hafnia", "design": {"dopant": "Zr", "codopant": "Ca", "share": 50}, "added_cations_1e14_per_cm2": {"Ca": 3.63, "Zr": 3.63}, "method": "Learned potentials made this structure. NEP89 quenched the two films, and PET-MAD relaxed them, and then, with every mass set to 25 u, melted the middle of the stack at 5000 K, held it at 3200 K for 4.5 ps, cooled it to 1400 K in 9 ps and then to 100 K, and relaxed it. r²SCAN at 500 eV (PAW, Γ point, dipole correction) then relaxed it for up to 12 steps, towards 0.12 eV/Å. Atoms tagged 0 stayed where the potentials put them, and those tagged 2 moved as one body. The undoped stacks' and crystalline oxides' values were calculated beforehand in the DFT code, with the same PAW files. A threshold shift is the vacuum step of a blank, which is the same stack with a layer of HfO₂, less this stack's.", "check_against_measurements": "This method missed its check: for six elements, differences between mean shifts were 0.32 V off, where 0.25 was allowed and predicting no change gives 0.44. That supports a large change's direction, and not its size. The other quantities are unchecked. No measured shift was compared for Ca. No measured shift was compared for Zr.", "limits": "There is no silicon channel, gate metal or fixed charge, and the layer was put at the interface by hand. The potentials have no explicit long-range electrostatics. PET-MAD's energies favour large dipoles more than r²SCAN's do, so it probably exaggerates differences between layers. The slab's free faces can set its gap. The melt's height is fixed by an assumed volume for each oxide, which the added thickness mostly repeats.", "note": "This is one small glass. Its step scatters from glass to glass by 0.6 to 1.2 V, depending on the layer, so only the mean of many is a prediction. A state's shares are as the DFT code divides it among the atoms, and another division would give other shares.", "zero_of_the_shifts": "The blank only adds HfO₂ to HfO₂, which should shift nothing, yet its vacuum step lies 0.26 ± 0.05 V from that of the stack with no layer, for an unknown cause. So the zero of these shifts is unsure by about that much, and those from the blank were mostly more negative than the measured ones.", "threshold_shift_of_all_cells_V": {"mean": -0.482, "standard_error": 0.075, "cells": 127, "mean_from_the_stack_with_no_layer": -0.213}, "r2SCAN": {"vacuum_step_hafnia_less_silica_eV": -0.839, "slab_gap_eV": 4.413, "highest_filled_state_shares": {"Si": 0.0, "O": 0.95, "Hf": 0.02, "Ca": 0.01, "Zr": 0.02}, "lowest_empty_state_shares": {"Si": 0.0, "O": 0.4, "Hf": 0.59, "Ca": 0.0, "Zr": 0.0}, "threshold_shift_V": -0.94, "largest_force_left_eV_per_angstrom": 0.078, "dopants": {"Ca": {"effective_coordination_number": 4.06, "oxygen_bond_angstrom": 2.312, "share_of_its_oxygens_on_Si": 0.18, "share_of_its_oxygens_on_Hf": 0.76}, "Zr": {"effective_coordination_number": 5.13, "oxygen_bond_angstrom": 2.066, "share_of_its_oxygens_on_Si": 0.33, "share_of_its_oxygens_on_Hf": 0.56}}, "Si_O_Si_bridges": 44, "oxygens_on_one_Si": 7, "O_O_bonds": 0}, "structure_from_the_learned_potentials": {"cell_angstrom": [10.5, 10.5, 29.0], "elements": "Si O O Si O O O O O O O O O O Si O O O O Si O Si O Si O O O Si O O Si O Si Si O O O O O Si O O Si Si Si Si Si O O O O O O Si Si O O O Si Si Si Si O O O O O O Si Si O O O O O Hf O O Hf Hf O O O Hf Hf O Hf O Hf O O Hf O O O O O O O O O O Hf Hf O Hf O Hf Hf Hf O O Hf O O O O O O O O Hf O O O O O O Hf O O Hf O Hf Hf O Hf O Hf Hf Hf O O O O O Ca O O O O Zr O Ca O Zr O O Ca Ca Zr O O Zr", "tags": "01100000110010110111111101010010011001101110101111100110110000110000011012222112121222122211122222122121112111112111221112112121122211112221212211111111111111111111", "positions_angstrom": [[5.218, 5.362, 8.065], [1.446, 6.12, 11.288], [8.337, 3.756, 9.511], [4.324, 3.213, 6.176], [1.137, 1.319, 5.992], [6.629, 0.207, 6.194], [0.399, 10.289, 8.146], [4.559, 6.758, 7.506], [0.342, 4.262, 9.55], [4.314, 2.731, 11.829], [2.836, 3.386, 5.534], [2.194, 7.564, 6.722], [0.787, 8.203, 10.038], [7.838, 1.337, 8.311], [1.542, 3.251, 9.417], [9.452, 6.213, 10.195], [4.456, 1.588, 6.305], [9.032, 9.405, 9.728], [6.601, 6.953, 11.57], [0.608, 1.513, 11.873], [5.544, 5.468, 9.613], [4.475, 9.767, 9.533], [3.754, 0.022, 10.796], [5.912, 2.847, 11.79], [0.028, 6.51, 5.573], [10.386, 0.004, 11.807], [10.154, 7.907, 7.727], [0.15, 7.042, 11.02], [5.563, 3.87, 5.3], [4.366, 4.037, 7.598], [3.15, 2.805, 12.948], [4.326, 9.26, 6.353], [7.028, 4.199, 6.002], [9.451, 4.919, 9.195], [10.112, 7.71, 12.359], [3.38, 8.829, 8.718], [7.637, 2.713, 6.21], [5.674, 8.932, 10.239], [6.614, 2.262, 13.105], [1.472, 2.885, 6.27], [4.053, 5.82, 11.67], [7.682, 9.528, 11.89], [6.345, 8.576, 11.683], [0.607, 7.782, 6.404], [2.634, 5.076, 11.36], [0.201, 0.11, 6.524], [8.88, 10.268, 11.081], [6.321, 4.462, 11.923], [2.228, 1.402, 12.489], [10.332, 2.289, 13.037], [2.388, 9.234, 12.734], [1.792, 2.91, 7.862], [9.182, 0.542, 6.213], [5.605, 5.744, 11.187], [7.802, 2.224, 9.653], [9.522, 5.233, 7.623], [6.327, 2.338, 10.316], [2.778, 4.116, 10.038], [10.381, 8.952, 8.959], [7.81, 1.194, 6.71], [5.103, 0.162, 6.746], [3.623, 8.076, 7.292], [1.029, 2.017, 10.383], [8.621, 1.344, 10.749], [5.194, 0.178, 8.354], [0.514, 9.245, 5.689], [6.644, 5.122, 7.297], [0.252, 3.848, 5.797], [9.777, 5.136, 6.036], [3.31, 10.467, 12.379], [2.216, 4.066, 12.573], [8.309, 4.967, 5.314], [2.461, 1.55, 18.501], [5.464, 8.387, 21.876], [5.466, 5.668, 21.691], [1.968, 6.923, 23.273], [1.967, 5.669, 21.691], [8.129, 5.219, 17.368], [6.742, 6.818, 16.955], [5.462, 1.667, 23.264], [7.143, 1.868, 18.551], [3.712, 0.374, 23.629], [3.598, 9.744, 19.804], [7.213, 9.505, 22.161], [0.215, 4.26, 22.179], [1.962, 3.142, 21.882], [2.452, 0.548, 16.479], [7.211, 2.815, 23.699], [8.961, 1.668, 23.267], [8.964, 3.146, 21.886], [0.214, 1.541, 19.771], [0.917, 2.943, 18.412], [2.336, 6.94, 17.866], [7.213, 8.069, 23.695], [1.958, 0.419, 21.678], [8.968, 5.674, 21.697], [8.961, 0.42, 21.678], [1.966, 8.39, 21.875], [0.035, 9.41, 20.077], [0.212, 2.814, 23.7], [5.462, 0.417, 21.677], [0.777, 2.028, 16.595], [3.714, 4.257, 22.171], [1.664, 0.084, 19.603], [10.06, 6.856, 19.111], [5.548, 5.724, 19.654], [3.716, 8.071, 23.694], [2.276, 5.665, 19.464], [7.876, 3.154, 16.94], [8.922, 5.185, 19.32], [9.174, 3.476, 15.329], [3.815, 4.483, 20.062], [5.465, 6.921, 23.274], [5.615, 8.357, 17.671], [7.407, 9.871, 20.039], [5.474, 5.337, 17.743], [7.211, 0.373, 23.634], [3.718, 5.626, 23.646], [3.975, 7.024, 19.693], [8.541, 8.027, 17.257], [8.354, 1.316, 16.101], [3.715, 9.506, 22.157], [7.18, 4.412, 20.097], [7.325, 6.892, 19.322], [7.215, 5.626, 23.651], [0.433, 4.486, 19.95], [8.965, 8.392, 21.883], [5.071, 6.642, 15.522], [10.078, 1.612, 15.019], [5.465, 3.142, 21.88], [0.222, 5.627, 23.654], [1.961, 1.667, 23.266], [6.31, 3.399, 15.634], [3.65, 8.401, 18.152], [8.721, 1.06, 19.504], [9.043, 10.235, 18.074], [0.216, 9.508, 22.159], [0.21, 0.373, 23.634], [8.967, 6.924, 23.28], [8.762, 8.44, 19.253], [7.214, 4.26, 22.176], [1.758, 9.599, 17.821], [3.712, 2.815, 23.695], [0.219, 8.07, 23.693], [3.618, 9.304, 16.157], [7.131, 8.02, 15.265], [5.412, 0.687, 19.365], [0.935, 7.685, 15.005], [6.218, 10.366, 15.449], [9.331, 3.21, 18.444], [4.298, 0.515, 13.52], [5.39, 1.654, 14.919], [5.34, 8.711, 12.916], [7.731, 4.147, 13.853], [4.195, 1.51, 16.498], [5.148, 8.571, 14.941], [9.439, 10.021, 14.672], [2.182, 4.384, 17.895], [3.998, 4.65, 16.234], [0.448, 7.694, 17.074], [0.594, 8.964, 13.731], [1.319, 0.33, 14.823], [3.699, 3.014, 14.417], [8.074, 9.737, 16.098]]}, "structure_after_r2SCAN": {"cell_angstrom": [10.5, 10.5, 29.0], "elements": "Si O O Si O O O O O O O O O O Si O O O O Si O Si O Si O O O Si O O Si O Si Si O O O O O Si O O Si Si Si Si Si O O O O O O Si Si O O O Si Si Si Si O O O O O O Si Si O O O O O Hf O O Hf Hf O O O Hf Hf O Hf O Hf O O Hf O O O O O O O O O O Hf Hf O Hf O Hf Hf Hf O O Hf O O O O O O O O Hf O O O O O O Hf O O Hf O Hf Hf O Hf O Hf Hf Hf O O O O O Ca O O O O Zr O Ca O Zr O O Ca Ca Zr O O Zr", "tags": "01100000110010110111111101010010011001101110101111100110110000110000011012222112121222122211122222122121112111112111221112112121122211112221212211111111111111111111", "positions_angstrom": [[5.218, 5.362, 8.065], [1.456, 6.085, 11.285], [8.312, 3.746, 9.504], [4.324, 3.213, 6.176], [1.137, 1.319, 5.992], [6.629, 0.207, 6.194], [0.399, 10.289, 8.146], [4.559, 6.758, 7.506], [0.309, 4.188, 9.563], [4.3, 2.694, 11.792], [2.836, 3.386, 5.534], [2.194, 7.564, 6.722], [0.804, 8.179, 10.005], [7.838, 1.337, 8.311], [1.543, 3.219, 9.422], [9.469, 6.188, 10.166], [4.456, 1.588, 6.305], [9.018, 9.384, 9.701], [6.63, 6.891, 11.51], [0.636, 1.433, 11.836], [5.519, 5.424, 9.614], [4.498, 9.744, 9.517], [3.789, 0.015, 10.758], [5.896, 2.784, 11.759], [0.028, 6.51, 5.573], [10.399, -0.061, 11.746], [10.154, 7.907, 7.727], [0.17, 7.011, 10.976], [5.563, 3.87, 5.3], [4.366, 4.037, 7.598], [3.157, 2.73, 12.93], [4.326, 9.26, 6.353], [7.028, 4.199, 6.002], [9.446, 4.887, 9.189], [10.098, 7.689, 12.288], [3.38, 8.829, 8.718], [7.637, 2.713, 6.21], [5.695, 8.888, 10.197], [6.608, 2.143, 13.037], [1.472, 2.885, 6.27], [4.066, 5.764, 11.693], [7.679, 9.486, 11.86], [6.363, 8.508, 11.638], [0.607, 7.782, 6.404], [2.638, 5.033, 11.379], [0.201, 0.11, 6.524], [8.876, 10.238, 11.063], [6.325, 4.391, 11.912], [2.249, 1.326, 12.453], [10.361, 2.182, 13.011], [2.408, 9.136, 12.601], [1.792, 2.91, 7.862], [9.182, 0.542, 6.213], [5.615, 5.683, 11.191], [7.797, 2.208, 9.654], [9.522, 5.233, 7.623], [6.309, 2.298, 10.278], [2.764, 4.098, 10.038], [10.381, 8.952, 8.959], [7.81, 1.194, 6.71], [5.103, 0.162, 6.746], [3.623, 8.076, 7.292], [1.059, 1.955, 10.355], [8.617, 1.32, 10.744], [5.194, 0.178, 8.354], [0.514, 9.245, 5.689], [6.644, 5.122, 7.297], [0.252, 3.848, 5.797], [9.777, 5.136, 6.036], [3.322, 10.387, 12.322], [2.223, 4.003, 12.58], [8.309, 4.967, 5.314], [2.53, 1.257, 18.398], [5.56, 8.082, 21.763], [5.561, 5.362, 21.578], [2.063, 6.617, 23.16], [2.062, 5.363, 21.578], [8.224, 4.969, 17.284], [6.847, 6.564, 16.847], [5.558, 1.362, 23.152], [7.223, 1.586, 18.485], [3.808, 0.068, 23.516], [3.68, 9.45, 19.691], [7.309, 9.199, 22.048], [0.31, 3.954, 22.066], [2.057, 2.837, 21.77], [2.508, 0.286, 16.395], [7.306, 2.509, 23.586], [9.056, 1.362, 23.154], [9.059, 2.84, 21.773], [0.296, 1.246, 19.676], [0.998, 2.666, 18.34], [2.446, 6.64, 17.721], [7.308, 7.763, 23.582], [2.053, 0.113, 21.565], [9.063, 5.368, 21.584], [9.056, 0.115, 21.565], [2.061, 8.084, 21.762], [0.121, 9.118, 19.962], [0.307, 2.508, 23.587], [5.558, 0.111, 21.564], [0.844, 1.779, 16.522], [3.809, 3.952, 22.058], [1.742, -0.21, 19.497], [10.158, 6.571, 18.999], [5.65, 5.455, 19.55], [3.811, 7.765, 23.581], [2.382, 5.374, 19.354], [7.925, 2.908, 16.894], [9.02, 4.905, 19.232], [9.218, 3.259, 15.294], [3.916, 4.199, 19.949], [5.56, 6.615, 23.161], [5.694, 8.102, 17.53], [7.508, 9.577, 19.928], [5.572, 5.094, 17.636], [7.306, 0.067, 23.521], [3.813, 5.32, 23.533], [4.061, 6.748, 19.577], [8.641, 7.761, 17.141], [8.406, 1.091, 16.038], [3.81, 9.2, 22.044], [7.266, 4.132, 19.978], [7.41, 6.633, 19.215], [7.31, 5.32, 23.538], [0.536, 4.2, 19.854], [9.06, 8.086, 21.77], [5.187, 6.385, 15.4], [10.125, 1.42, 14.97], [5.56, 2.836, 21.767], [0.318, 5.321, 23.542], [2.056, 1.362, 23.153], [6.369, 3.161, 15.584], [3.726, 8.121, 18.045], [8.811, 0.769, 19.42], [9.133, 9.977, 17.964], [0.311, 9.202, 22.046], [0.305, 0.067, 23.522], [9.062, 6.618, 23.167], [8.865, 8.161, 19.131], [7.309, 3.954, 22.064], [1.827, 9.301, 17.711], [3.807, 2.509, 23.582], [0.314, 7.764, 23.58], [3.685, 9.049, 16.051], [7.226, 7.798, 15.162], [5.49, 0.417, 19.273], [0.999, 7.48, 14.867], [6.28, 10.145, 15.359], [9.414, 2.944, 18.362], [4.328, 0.407, 13.445], [5.443, 1.44, 14.856], [5.351, 8.602, 12.866], [7.774, 3.957, 13.84], [4.247, 1.243, 16.409], [5.231, 8.333, 14.881], [9.503, 9.835, 14.597], [2.269, 4.096, 17.803], [4.047, 4.471, 16.157], [0.529, 7.35, 16.936], [0.661, 8.831, 13.666], [1.387, 0.142, 14.721], [3.736, 2.869, 14.393], [8.142, 9.508, 16.013]]}, "run_times": ["melt and quench of 2 cells with the learned potential PET-MAD, 64 runs (164 atoms): 1,963 to 5,732 s each on 4 vCPUs (AMD EPYC, Intel Xeon).", "r²SCAN relaxation, 127 runs (164 atoms): 104 to 916 s each on 16 vCPUs (AMD EPYC, Intel Xeon).", "HSE06 single point, 4 runs (164 atoms): 477 to 692 s each on 16 vCPUs (AMD EPYC, Intel Xeon)."]}